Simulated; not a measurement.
{"formula": "YScO3", "space_group": "Ibca", "property": "shifts of the vibrations at Γ with pressure", "method": {"name": "harmonic modes at Γ, from force constants by perturbation theory in r²SCAN, in cells with 2% less and more volume, with the shape and atoms relaxed", "program": "The DFT code, with our own scripts for the modes and their slopes", "known_error": "In our tests on 14 insulators without moments, half of 62 measured slopes, all under 10 cm⁻¹ per GPa, were met within 0.4, and nine in ten within 1.1."}, "notes": ["A Grüneisen parameter is −d ln ν/d ln V, and a slope is that times the frequency over the bulk modulus, both at zero pressure and 0 K.", "In our tests, two codes' Grüneisen parameters differed by up to 0.15 for lines above 170 cm⁻¹, and mostly by up to 0.4 for those from 90 to 150, and none under 90 was compared. For a line near 90 cm⁻¹ that pressure softens fast, they were −5.9 and −4.4.", "Polar modes are taken at their transverse frequencies.", "The remaining notes are on the crystal's structure and ground state.", "The gap in r²SCAN is typically 20 to 30% too narrow, by our tests."], "caution": "The crystal's structure or ground state is in some doubt; see the notes after the results.", "values": {"highest_mode_slope_cm-1_per_GPa": 5.1, "highest_mode_gruneisen_parameter": 1.29, "least_gruneisen_parameter_of_modes_from_50_cm-1": -0.3, "modes": [{"frequency_cm-1": 126, "symmetry": "B3g", "allowed_in": "Raman", "gruneisen_parameter": 0.2, "slope_cm-1_per_GPa": 0.2, "kinetic_energy_and_motion": "Y 91%"}, {"frequency_cm-1": 127, "symmetry": "B2g", "allowed_in": "Raman", "gruneisen_parameter": -0.2, "slope_cm-1_per_GPa": -0.2, "kinetic_energy_and_motion": "Y 86%"}, {"frequency_cm-1": 127, "symmetry": "B3u", "allowed_in": "infrared", "gruneisen_parameter": 0.6, "slope_cm-1_per_GPa": 0.4, "kinetic_energy_and_motion": "Y 67%, Sc 24%"}, {"frequency_cm-1": 138, "symmetry": "Au", "allowed_in": "neither Raman nor infrared", "gruneisen_parameter": 0.8, "slope_cm-1_per_GPa": 0.7, "kinetic_energy_and_motion": "Y 61%, Sc 32%"}, {"frequency_cm-1": 139, "symmetry": "B2u", "allowed_in": "infrared", "gruneisen_parameter": -0.3, "slope_cm-1_per_GPa": -0.3, "kinetic_energy_and_motion": "Y 63%, Sc 20%, O 17%"}, {"frequency_cm-1": 146, "symmetry": "B1g", "allowed_in": "Raman", "gruneisen_parameter": 0.7, "slope_cm-1_per_GPa": 0.6, "kinetic_energy_and_motion": "Y 73%, Sc 20%"}, {"frequency_cm-1": 148, "symmetry": "B3g", "allowed_in": "Raman", "gruneisen_parameter": 0.7, "slope_cm-1_per_GPa": 0.6, "kinetic_energy_and_motion": "Y 69%, Sc 22%"}, {"frequency_cm-1": 151, "symmetry": "Au", "allowed_in": "neither Raman nor infrared", "gruneisen_parameter": 0.2, "slope_cm-1_per_GPa": 0.2, "kinetic_energy_and_motion": "Y 65%, Sc 24%"}, {"frequency_cm-1": 157, "symmetry": "B2g", "allowed_in": "Raman", "gruneisen_parameter": 0.8, "slope_cm-1_per_GPa": 0.7, "kinetic_energy_and_motion": "Y 72%, Sc 18%"}, {"frequency_cm-1": 159, "symmetry": "B1g", "allowed_in": "Raman", "gruneisen_parameter": 0.1, "slope_cm-1_per_GPa": 0.1, "kinetic_energy_and_motion": "Y 65%, Sc 22%"}, {"frequency_cm-1": 164, "symmetry": "B1u", "allowed_in": "infrared", "gruneisen_parameter": 0.9, "slope_cm-1_per_GPa": 0.9, "kinetic_energy_and_motion": "Y 69%, Sc 23%"}, {"frequency_cm-1": 167, "symmetry": "Ag", "allowed_in": "Raman", "gruneisen_parameter": 1.4, "slope_cm-1_per_GPa": 1.4, "kinetic_energy_and_motion": "Y 81%"}, {"frequency_cm-1": 172, "symmetry": "B3u", "allowed_in": "infrared", "gruneisen_parameter": 1.25, "slope_cm-1_per_GPa": 1.3, "kinetic_energy_and_motion": "Y 69%, O 16%"}, {"frequency_cm-1": 173, "symmetry": "B1u", "allowed_in": "infrared", "gruneisen_parameter": 1.32, "slope_cm-1_per_GPa": 1.4, "kinetic_energy_and_motion": "Sc 75%, Y 17%"}, {"frequency_cm-1": 175, "symmetry": "B1g", "allowed_in": "Raman", "gruneisen_parameter": 1.43, "slope_cm-1_per_GPa": 1.6, "kinetic_energy_and_motion": "Y 85%"}, {"frequency_cm-1": 177, "symmetry": "Au", "allowed_in": "neither Raman nor infrared", "gruneisen_parameter": 1.06, "slope_cm-1_per_GPa": 1.2, "kinetic_energy_and_motion": "Sc 91%"}, {"frequency_cm-1": 177, "symmetry": "B1u", "allowed_in": "infrared", "gruneisen_parameter": 1.42, "slope_cm-1_per_GPa": 1.6, "kinetic_energy_and_motion": "Y 82%"}, {"frequency_cm-1": 185, "symmetry": "B3g", "allowed_in": "Raman", "gruneisen_parameter": 1.42, "slope_cm-1_per_GPa": 1.6, "kinetic_energy_and_motion": "Y 85%"}, {"frequency_cm-1": 194, "symmetry": "B2u", "allowed_in": "infrared", "gruneisen_parameter": 2.08, "slope_cm-1_per_GPa": 2.5, "kinetic_energy_and_motion": "Sc 54%, Y 44%"}, {"frequency_cm-1": 195, "symmetry": "B2u", "allowed_in": "infrared", "gruneisen_parameter": 2.58, "slope_cm-1_per_GPa": 3.1, "kinetic_energy_and_motion": "Sc 75%, Y 16%"}, {"frequency_cm-1": 195, "symmetry": "Ag", "allowed_in": "Raman", "gruneisen_parameter": 1.01, "slope_cm-1_per_GPa": 1.2, "kinetic_energy_and_motion": "Y 85%"}, {"frequency_cm-1": 196, "symmetry": "B3u", "allowed_in": "infrared", "gruneisen_parameter": 2.06, "slope_cm-1_per_GPa": 2.5, "kinetic_energy_and_motion": "Y 51%, Sc 46%"}, {"frequency_cm-1": 206, "symmetry": "B2u", "allowed_in": "infrared", "gruneisen_parameter": 1.4, "slope_cm-1_per_GPa": 1.8, "kinetic_energy_and_motion": "Sc 55%, Y 38%"}, {"frequency_cm-1": 209, "symmetry": "B3u", "allowed_in": "infrared", "gruneisen_parameter": 1.2, "slope_cm-1_per_GPa": 1.6, "kinetic_energy_and_motion": "Y 46%, Sc 44%"}, {"frequency_cm-1": 221, "symmetry": "B1u", "allowed_in": "infrared", "gruneisen_parameter": 1.31, "slope_cm-1_per_GPa": 1.8, "kinetic_energy_and_motion": "Sc 56%, O 40%"}, {"frequency_cm-1": 225, "symmetry": "B1u", "allowed_in": "infrared", "gruneisen_parameter": 3.74, "slope_cm-1_per_GPa": 5.2, "kinetic_energy_and_motion": "Sc 81%; stretches Sc–O"}, {"frequency_cm-1": 234, "symmetry": "B2g", "allowed_in": "Raman", "gruneisen_parameter": 1.53, "slope_cm-1_per_GPa": 2.2, "kinetic_energy_and_motion": "Sc 67%, O 19%"}, {"frequency_cm-1": 236, "symmetry": "Ag", "allowed_in": "Raman", "gruneisen_parameter": 1.4, "slope_cm-1_per_GPa": 2.0, "kinetic_energy_and_motion": "Sc 62%, O 31%"}, {"frequency_cm-1": 239, "symmetry": "B3u", "allowed_in": "infrared", "gruneisen_parameter": 3.22, "slope_cm-1_per_GPa": 4.8, "kinetic_energy_and_motion": "O 47%, Sc 41%; stretches Sc–O"}, {"frequency_cm-1": 243, "symmetry": "Au", "allowed_in": "neither Raman nor infrared", "gruneisen_parameter": 3.07, "slope_cm-1_per_GPa": 4.6, "kinetic_energy_and_motion": "O 51%, Sc 35%; stretches Sc–O"}, {"frequency_cm-1": 246, "symmetry": "B2g", "allowed_in": "Raman", "gruneisen_parameter": 1.5, "slope_cm-1_per_GPa": 2.3, "kinetic_energy_and_motion": "Y 71%, O 26%"}, {"frequency_cm-1": 249, "symmetry": "B3u", "allowed_in": "infrared", "gruneisen_parameter": 1.07, "slope_cm-1_per_GPa": 1.6, "kinetic_energy_and_motion": "Sc 59%, O 22%, Y 19%"}, {"frequency_cm-1": 250, "symmetry": "B3g", "allowed_in": "Raman", "gruneisen_parameter": 1.45, "slope_cm-1_per_GPa": 2.2, "kinetic_energy_and_motion": "Y 70%, O 30%"}, {"frequency_cm-1": 252, "symmetry": "B2u", "allowed_in": "infrared", "gruneisen_parameter": 2.42, "slope_cm-1_per_GPa": 3.8, "kinetic_energy_and_motion": "O 62%, Sc 33%; stretches Sc–O"}, {"frequency_cm-1": 259, "symmetry": "B1u", "allowed_in": "infrared", "gruneisen_parameter": 2.76, "slope_cm-1_per_GPa": 4.4, "kinetic_energy_and_motion": "O 51%, Sc 45%; stretches Sc–O"}, {"frequency_cm-1": 263, "symmetry": "B1g", "allowed_in": "Raman", "gruneisen_parameter": 1.97, "slope_cm-1_per_GPa": 3.2, "kinetic_energy_and_motion": "Sc 49%, O 31%, Y 20%"}, {"frequency_cm-1": 268, "symmetry": "B2u", "allowed_in": "infrared", "gruneisen_parameter": 2.32, "slope_cm-1_per_GPa": 3.8, "kinetic_energy_and_motion": "O 49%, Sc 41%; stretches Sc–O"}, {"frequency_cm-1": 274, "symmetry": "Au", "allowed_in": "neither Raman nor infrared", "gruneisen_parameter": 2.67, "slope_cm-1_per_GPa": 4.5, "kinetic_energy_and_motion": "Sc 58%, O 29%; stretches Sc–O"}, {"frequency_cm-1": 275, "symmetry": "B3g", "allowed_in": "Raman", "gruneisen_parameter": 1.49, "slope_cm-1_per_GPa": 2.5, "kinetic_energy_and_motion": "Sc 49%, Y 27%, O 25%"}, {"frequency_cm-1": 284, "symmetry": "B3u", "allowed_in": "infrared", "gruneisen_parameter": 2.09, "slope_cm-1_per_GPa": 3.7, "kinetic_energy_and_motion": "O 74%, Y 17%; stretches Y–O"}, {"frequency_cm-1": 285, "symmetry": "B3g", "allowed_in": "Raman", "gruneisen_parameter": 1.48, "slope_cm-1_per_GPa": 2.6, "kinetic_energy_and_motion": "O 77%, Y 17%; stretches Sc–O"}, {"frequency_cm-1": 285, "symmetry": "B1g", "allowed_in": "Raman", "gruneisen_parameter": 2.2, "slope_cm-1_per_GPa": 3.9, "kinetic_energy_and_motion": "O 59%, Sc 27%; stretches Sc–O"}, {"frequency_cm-1": 285, "symmetry": "B1u", "allowed_in": "infrared", "gruneisen_parameter": 2.14, "slope_cm-1_per_GPa": 3.8, "kinetic_energy_and_motion": "O 68%, Sc 26%; stretches Sc–O"}, {"frequency_cm-1": 292, "symmetry": "B2u", "allowed_in": "infrared", "gruneisen_parameter": 2.39, "slope_cm-1_per_GPa": 4.3, "kinetic_energy_and_motion": "Sc 64%, O 24%; stretches Sc–O"}, {"frequency_cm-1": 294, "symmetry": "B2g", "allowed_in": "Raman", "gruneisen_parameter": 1.73, "slope_cm-1_per_GPa": 3.1, "kinetic_energy_and_motion": "Sc 64%, Y 22%"}, {"frequency_cm-1": 296, "symmetry": "Ag", "allowed_in": "Raman", "gruneisen_parameter": 1.81, "slope_cm-1_per_GPa": 3.3, "kinetic_energy_and_motion": "O 94%; stretches Sc–O"}, {"frequency_cm-1": 296, "symmetry": "Au", "allowed_in": "neither Raman nor infrared", "gruneisen_parameter": 1.72, "slope_cm-1_per_GPa": 3.1, "kinetic_energy_and_motion": "O 61%, Y 20%, Sc 19%"}, {"frequency_cm-1": 301, "symmetry": "B1g", "allowed_in": "Raman", "gruneisen_parameter": 1.65, "slope_cm-1_per_GPa": 3.1, "kinetic_energy_and_motion": "O 62%, Sc 35%; stretches Sc–O"}, {"frequency_cm-1": 311, "symmetry": "Au", "allowed_in": "neither Raman nor infrared", "gruneisen_parameter": 1.71, "slope_cm-1_per_GPa": 3.3, "kinetic_energy_and_motion": "Sc 70%, O 27%"}, {"frequency_cm-1": 314, "symmetry": "B3u", "allowed_in": "infrared", "gruneisen_parameter": 2.01, "slope_cm-1_per_GPa": 3.9, "kinetic_energy_and_motion": "O 76%, Y 15%; stretches Sc–O"}, {"frequency_cm-1": 317, "symmetry": "B2g", "allowed_in": "Raman", "gruneisen_parameter": 2.71, "slope_cm-1_per_GPa": 5.3, "kinetic_energy_and_motion": "O 80%, Sc 17%; stretches Sc–O"}, {"frequency_cm-1": 318, "symmetry": "B1u", "allowed_in": "infrared", "gruneisen_parameter": 1.98, "slope_cm-1_per_GPa": 3.9, "kinetic_energy_and_motion": "O 60%, Sc 33%; stretches Sc–O and Y–O"}, {"frequency_cm-1": 319, "symmetry": "B2u", "allowed_in": "infrared", "gruneisen_parameter": 2.17, "slope_cm-1_per_GPa": 4.3, "kinetic_energy_and_motion": "O 80%, Y 15%; stretches Sc–O and Y–O"}, {"frequency_cm-1": 322, "symmetry": "Ag", "allowed_in": "Raman", "gruneisen_parameter": 1.92, "slope_cm-1_per_GPa": 3.8, "kinetic_energy_and_motion": "O 86%; stretches Sc–O and Y–O"}, {"frequency_cm-1": 328, "symmetry": "B2u", "allowed_in": "infrared", "gruneisen_parameter": 1.83, "slope_cm-1_per_GPa": 3.7, "kinetic_energy_and_motion": "O 73%, Y 15%; stretches Y–O and Sc–O"}, {"frequency_cm-1": 328, "symmetry": "B1u", "allowed_in": "infrared", "gruneisen_parameter": 1.24, "slope_cm-1_per_GPa": 2.5, "kinetic_energy_and_motion": "O 73%, Sc 17%"}, {"frequency_cm-1": 333, "symmetry": "B2g", "allowed_in": "Raman", "gruneisen_parameter": 1.36, "slope_cm-1_per_GPa": 2.8, "kinetic_energy_and_motion": "O 91%; stretches Sc–O"}, {"frequency_cm-1": 339, "symmetry": "B1g", "allowed_in": "Raman", "gruneisen_parameter": 1.69, "slope_cm-1_per_GPa": 3.5, "kinetic_energy_and_motion": "O 78%, Y 17%"}, {"frequency_cm-1": 339, "symmetry": "B3g", "allowed_in": "Raman", "gruneisen_parameter": 2.05, "slope_cm-1_per_GPa": 4.3, "kinetic_energy_and_motion": "O 92%; stretches Y–O"}, {"frequency_cm-1": 339, "symmetry": "Au", "allowed_in": "neither Raman nor infrared", "gruneisen_parameter": 2.02, "slope_cm-1_per_GPa": 4.2, "kinetic_energy_and_motion": "O 92%; stretches Sc–O"}, {"frequency_cm-1": 340, "symmetry": "B3u", "allowed_in": "infrared", "gruneisen_parameter": 1.79, "slope_cm-1_per_GPa": 3.8, "kinetic_energy_and_motion": "O 47%, Sc 36%, Y 17%; stretches Sc–O"}, {"frequency_cm-1": 349, "symmetry": "B1u", "allowed_in": "infrared", "gruneisen_parameter": 1.94, "slope_cm-1_per_GPa": 4.2, "kinetic_energy_and_motion": "O 49%, Y 31%, Sc 20%; stretches Y–O and Sc–O"}, {"frequency_cm-1": 356, "symmetry": "B2g", "allowed_in": "Raman", "gruneisen_parameter": 1.61, "slope_cm-1_per_GPa": 3.5, "kinetic_energy_and_motion": "O 96%; stretches Y–O"}, {"frequency_cm-1": 356, "symmetry": "B1g", "allowed_in": "Raman", "gruneisen_parameter": 1.15, "slope_cm-1_per_GPa": 2.5, "kinetic_energy_and_motion": "O 92%; stretches Y–O"}, {"frequency_cm-1": 364, "symmetry": "B3u", "allowed_in": "infrared", "gruneisen_parameter": 1.86, "slope_cm-1_per_GPa": 4.2, "kinetic_energy_and_motion": "O 75%, Sc 16%; stretches Y–O and Sc–O"}, {"frequency_cm-1": 365, "symmetry": "B2u", "allowed_in": "infrared", "gruneisen_parameter": 1.18, "slope_cm-1_per_GPa": 2.7, "kinetic_energy_and_motion": "Sc 52%, O 32%, Y 16%"}, {"frequency_cm-1": 366, "symmetry": "Au", "allowed_in": "neither Raman nor infrared", "gruneisen_parameter": 1.1, "slope_cm-1_per_GPa": 2.5, "kinetic_energy_and_motion": "O 82%"}, {"frequency_cm-1": 369, "symmetry": "B3g", "allowed_in": "Raman", "gruneisen_parameter": 1.41, "slope_cm-1_per_GPa": 3.2, "kinetic_energy_and_motion": "O 95%; stretches Y–O and Sc–O"}, {"frequency_cm-1": 371, "symmetry": "Ag", "allowed_in": "Raman", "gruneisen_parameter": 2.27, "slope_cm-1_per_GPa": 5.2, "kinetic_energy_and_motion": "O 83%, Sc 17%; stretches Sc–O"}, {"frequency_cm-1": 376, "symmetry": "B3u", "allowed_in": "infrared", "gruneisen_parameter": 1.32, "slope_cm-1_per_GPa": 3.1, "kinetic_energy_and_motion": "Sc 60%, O 23%, Y 18%; stretches Sc–O"}, {"frequency_cm-1": 377, "symmetry": "B1g", "allowed_in": "Raman", "gruneisen_parameter": 1.65, "slope_cm-1_per_GPa": 3.8, "kinetic_energy_and_motion": "O 86%; stretches Y–O"}, {"frequency_cm-1": 381, "symmetry": "B1u", "allowed_in": "infrared", "gruneisen_parameter": 1.17, "slope_cm-1_per_GPa": 2.8, "kinetic_energy_and_motion": "O 90%; stretches Y–O"}, {"frequency_cm-1": 383, "symmetry": "Ag", "allowed_in": "Raman", "gruneisen_parameter": 1.69, "slope_cm-1_per_GPa": 4.0, "kinetic_energy_and_motion": "O 93%; stretches Y–O and Sc–O"}, {"frequency_cm-1": 386, "symmetry": "B2u", "allowed_in": "infrared", "gruneisen_parameter": 1.66, "slope_cm-1_per_GPa": 4.0, "kinetic_energy_and_motion": "O 69%, Sc 30%; stretches Sc–O"}, {"frequency_cm-1": 389, "symmetry": "B3g", "allowed_in": "Raman", "gruneisen_parameter": 1.4, "slope_cm-1_per_GPa": 3.4, "kinetic_energy_and_motion": "O 86%; stretches Y–O"}, {"frequency_cm-1": 389, "symmetry": "B3u", "allowed_in": "infrared", "gruneisen_parameter": 1.06, "slope_cm-1_per_GPa": 2.5, "kinetic_energy_and_motion": "O 92%; stretches Y–O"}, {"frequency_cm-1": 398, "symmetry": "B2u", "allowed_in": "infrared", "gruneisen_parameter": 1.04, "slope_cm-1_per_GPa": 2.6, "kinetic_energy_and_motion": "O 83%; stretches Y–O"}, {"frequency_cm-1": 405, "symmetry": "B1u", "allowed_in": "infrared", "gruneisen_parameter": 1.69, "slope_cm-1_per_GPa": 4.2, "kinetic_energy_and_motion": "Sc 60%, O 34%; stretches Sc–O"}, {"frequency_cm-1": 406, "symmetry": "B2g", "allowed_in": "Raman", "gruneisen_parameter": 1.4, "slope_cm-1_per_GPa": 3.5, "kinetic_energy_and_motion": "O 88%; stretches Y–O"}, {"frequency_cm-1": 409, "symmetry": "Ag", "allowed_in": "Raman", "gruneisen_parameter": 1.47, "slope_cm-1_per_GPa": 3.7, "kinetic_energy_and_motion": "O 91%; stretches Y–O"}, {"frequency_cm-1": 410, "symmetry": "B1g", "allowed_in": "Raman", "gruneisen_parameter": 2.15, "slope_cm-1_per_GPa": 5.5, "kinetic_energy_and_motion": "O 90%; stretches Sc–O"}, {"frequency_cm-1": 419, "symmetry": "Au", "allowed_in": "neither Raman nor infrared", "gruneisen_parameter": 1.2, "slope_cm-1_per_GPa": 3.1, "kinetic_energy_and_motion": "O 87%; stretches Y–O"}, {"frequency_cm-1": 424, "symmetry": "B2g", "allowed_in": "Raman", "gruneisen_parameter": 1.4, "slope_cm-1_per_GPa": 3.7, "kinetic_energy_and_motion": "O 88%; stretches Y–O"}, {"frequency_cm-1": 428, "symmetry": "B2u", "allowed_in": "infrared", "gruneisen_parameter": 0.78, "slope_cm-1_per_GPa": 2.1, "kinetic_energy_and_motion": "O 90%"}, {"frequency_cm-1": 432, "symmetry": "B3g", "allowed_in": "Raman", "gruneisen_parameter": 1.6, "slope_cm-1_per_GPa": 4.3, "kinetic_energy_and_motion": "O 93%; stretches Y–O"}, {"frequency_cm-1": 444, "symmetry": "Au", "allowed_in": "neither Raman nor infrared", "gruneisen_parameter": 1.31, "slope_cm-1_per_GPa": 3.6, "kinetic_energy_and_motion": "O 78%, Sc 22%; stretches Sc–O"}, {"frequency_cm-1": 445, "symmetry": "B3g", "allowed_in": "Raman", "gruneisen_parameter": 1.69, "slope_cm-1_per_GPa": 4.7, "kinetic_energy_and_motion": "O 94%; stretches Sc–O and Y–O"}, {"frequency_cm-1": 448, "symmetry": "B2g", "allowed_in": "Raman", "gruneisen_parameter": 1.34, "slope_cm-1_per_GPa": 3.7, "kinetic_energy_and_motion": "O 95%; stretches Y–O and Sc–O"}, {"frequency_cm-1": 451, "symmetry": "B1u", "allowed_in": "infrared", "gruneisen_parameter": 1.1, "slope_cm-1_per_GPa": 3.1, "kinetic_energy_and_motion": "O 96%; stretches Y–O"}, {"frequency_cm-1": 455, "symmetry": "B3u", "allowed_in": "infrared", "gruneisen_parameter": 1.0, "slope_cm-1_per_GPa": 2.8, "kinetic_energy_and_motion": "O 97%; stretches Y–O"}, {"frequency_cm-1": 455, "symmetry": "B1u", "allowed_in": "infrared", "gruneisen_parameter": 1.31, "slope_cm-1_per_GPa": 3.7, "kinetic_energy_and_motion": "O 91%; stretches Y–O and Sc–O"}, {"frequency_cm-1": 457, "symmetry": "Au", "allowed_in": "neither Raman nor infrared", "gruneisen_parameter": 1.64, "slope_cm-1_per_GPa": 4.6, "kinetic_energy_and_motion": "O 95%; stretches Y–O"}, {"frequency_cm-1": 459, "symmetry": "Ag", "allowed_in": "Raman", "gruneisen_parameter": 1.32, "slope_cm-1_per_GPa": 3.8, "kinetic_energy_and_motion": "O 96%; stretches Y–O"}, {"frequency_cm-1": 460, "symmetry": "B1g", "allowed_in": "Raman", "gruneisen_parameter": 1.14, "slope_cm-1_per_GPa": 3.2, "kinetic_energy_and_motion": "O 92%; stretches Y–O"}, {"frequency_cm-1": 464, "symmetry": "B2g", "allowed_in": "Raman", "gruneisen_parameter": 1.47, "slope_cm-1_per_GPa": 4.2, "kinetic_energy_and_motion": "O 97%; stretches Sc–O"}, {"frequency_cm-1": 468, "symmetry": "B2u", "allowed_in": "infrared", "gruneisen_parameter": 1.73, "slope_cm-1_per_GPa": 5.0, "kinetic_energy_and_motion": "O 95%; stretches Y–O and Sc–O"}, {"frequency_cm-1": 486, "symmetry": "B3u", "allowed_in": "infrared", "gruneisen_parameter": 1.65, "slope_cm-1_per_GPa": 5.0, "kinetic_energy_and_motion": "O 99%; stretches Sc–O and Y–O"}, {"frequency_cm-1": 492, "symmetry": "B1g", "allowed_in": "Raman", "gruneisen_parameter": 1.49, "slope_cm-1_per_GPa": 4.5, "kinetic_energy_and_motion": "O 98%; stretches Y–O"}, {"frequency_cm-1": 503, "symmetry": "B2u", "allowed_in": "infrared", "gruneisen_parameter": 1.31, "slope_cm-1_per_GPa": 4.1, "kinetic_energy_and_motion": "O 93%; stretches Y–O and Sc–O"}, {"frequency_cm-1": 507, "symmetry": "B3g", "allowed_in": "Raman", "gruneisen_parameter": 1.07, "slope_cm-1_per_GPa": 3.4, "kinetic_energy_and_motion": "O 93%; stretches Y–O"}, {"frequency_cm-1": 519, "symmetry": "B3u", "allowed_in": "infrared", "gruneisen_parameter": 1.53, "slope_cm-1_per_GPa": 4.9, "kinetic_energy_and_motion": "O 96%; stretches Y–O"}, {"frequency_cm-1": 529, "symmetry": "B1u", "allowed_in": "infrared", "gruneisen_parameter": 1.62, "slope_cm-1_per_GPa": 5.3, "kinetic_energy_and_motion": "O 99%; stretches Y–O"}, {"frequency_cm-1": 535, "symmetry": "B2g", "allowed_in": "Raman", "gruneisen_parameter": 1.09, "slope_cm-1_per_GPa": 3.6, "kinetic_energy_and_motion": "O 90%; stretches Y–O and Sc–O"}, {"frequency_cm-1": 549, "symmetry": "Au", "allowed_in": "neither Raman nor infrared", "gruneisen_parameter": 0.86, "slope_cm-1_per_GPa": 2.9, "kinetic_energy_and_motion": "O 90%; stretches Y–O and Sc–O"}, {"frequency_cm-1": 553, "symmetry": "B3g", "allowed_in": "Raman", "gruneisen_parameter": 1.27, "slope_cm-1_per_GPa": 4.3, "kinetic_energy_and_motion": "O 95%; stretches Sc–O"}, {"frequency_cm-1": 557, "symmetry": "B1g", "allowed_in": "Raman", "gruneisen_parameter": 1.03, "slope_cm-1_per_GPa": 3.6, "kinetic_energy_and_motion": "O 89%; stretches Sc–O and Y–O"}, {"frequency_cm-1": 570, "symmetry": "Ag", "allowed_in": "Raman", "gruneisen_parameter": 1.24, "slope_cm-1_per_GPa": 4.4, "kinetic_energy_and_motion": "O 100%; stretches Sc–O"}, {"frequency_cm-1": 582, "symmetry": "B3u", "allowed_in": "infrared", "gruneisen_parameter": 1.26, "slope_cm-1_per_GPa": 4.5, "kinetic_energy_and_motion": "O 89%; stretches Sc–O and Y–O"}, {"frequency_cm-1": 594, "symmetry": "Ag", "allowed_in": "Raman", "gruneisen_parameter": 1.15, "slope_cm-1_per_GPa": 4.2, "kinetic_energy_and_motion": "O 100%; stretches Y–O"}, {"frequency_cm-1": 594, "symmetry": "B1u", "allowed_in": "infrared", "gruneisen_parameter": 1.11, "slope_cm-1_per_GPa": 4.1, "kinetic_energy_and_motion": "O 87%; stretches Y–O"}, {"frequency_cm-1": 601, "symmetry": "B2u", "allowed_in": "infrared", "gruneisen_parameter": 1.28, "slope_cm-1_per_GPa": 4.8, "kinetic_energy_and_motion": "O 90%; stretches Y–O"}, {"frequency_cm-1": 609, "symmetry": "Au", "allowed_in": "neither Raman nor infrared", "gruneisen_parameter": 1.28, "slope_cm-1_per_GPa": 4.8, "kinetic_energy_and_motion": "O 90%; stretches Y–O and Sc–O"}, {"frequency_cm-1": 615, "symmetry": "Ag", "allowed_in": "Raman", "gruneisen_parameter": 1.19, "slope_cm-1_per_GPa": 4.5, "kinetic_energy_and_motion": "O 100%; stretches Y–O"}, {"frequency_cm-1": 621, "symmetry": "B3g", "allowed_in": "Raman", "gruneisen_parameter": 1.35, "slope_cm-1_per_GPa": 5.2, "kinetic_energy_and_motion": "O 93%; stretches Sc–O and Y–O"}, {"frequency_cm-1": 628, "symmetry": "B1g", "allowed_in": "Raman", "gruneisen_parameter": 1.29, "slope_cm-1_per_GPa": 5.0, "kinetic_energy_and_motion": "O 94%; stretches Y–O and Sc–O"}, {"frequency_cm-1": 631, "symmetry": "Au", "allowed_in": "neither Raman nor infrared", "gruneisen_parameter": 1.24, "slope_cm-1_per_GPa": 4.8, "kinetic_energy_and_motion": "O 91%; stretches Y–O"}, {"frequency_cm-1": 639, "symmetry": "B2g", "allowed_in": "Raman", "gruneisen_parameter": 1.29, "slope_cm-1_per_GPa": 5.1, "kinetic_energy_and_motion": "O 94%; stretches Y–O and Sc–O"}], "bulk_modulus_GPa": 162, "percent_change_of_axes_for_1_percent_of_volume": {"a": 0.36, "b": 0.32, "c": 0.32}}, "structure": {"cell": {"a": 10.187, "b": 10.213, "c": 10.293}, "sites": [["Y", "8d", 0.25, 0.0322, 0], ["Y", "8e", 0, 0.25, 0.0361], ["Sc", "8b", 0.25, 0.25, 0.25], ["Sc", "8c", 0.4626, 0, 0.25], ["O", "16f", 0.1098, 0.1505, 0.8744], ["O", "16f", 0.1163, 0.1082, 0.1616], ["O", "16f", 0.1577, 0.1224, 0.6182]], "relaxed_in": "r²SCAN", "starting_structure": "an ordered model of a disordered alloy, made by putting other elements into a structure from the Materials Project or the Crystallography Open Database and relaxing it with the learned potential PET-OMat"}, "ground_state": {"method": "r²SCAN", "program": "dft", "energy_above_hull_meV_per_atom": 38, "magnetic_order": "none"}, "notes_on_the_results": {"notes": ["A separate calculation of its harmonic spectrum, by frozen waves, found no imaginary mode at its own wavevectors.", "The remaining notes are on the crystal's structure and ground state.", "Another structure of this formula, one from the Materials Project in space group Pnma, lies 23 meV per atom below the crystal."]}, "run_times": {"this_property": ["r²SCAN relaxation in a fixed cell, 6 runs (40 atoms, 72 k-points): from 18 s (3 steps) to 32 s (4 steps) on 16 vCPUs (AMD EPYC), summing to 2.6 min.", "r²SCAN DFPT Γ-point phonons with their ground state, 3 runs (40 atoms, 3×3×3 k-mesh): 2.3 to 2.6 min each on 16 vCPUs (AMD EPYC), summing to 7.3 min.", "Together these used 2.6 vCPU-hours."]}}